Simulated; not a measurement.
{"formula": "NbSb3O8", "space_group": "Pc", "property": "Mössbauer parameters", "of": {"nucleus": "121Sb"}, "method": {"name": "r²SCAN", "program": "dft", "known_error": "In our tests its isomer shifts missed 16 measured ones by 0.5 mm/s on average, and its quadrupole couplings missed 83 measured ones of various elements, three of them Sb's, by 10% in the median."}, "notes": ["The parameters are for atoms at rest. Velocities are for the γ ray of 37.13 keV. The coupling is eQVzz, for the ground level's tabulated quadrupole moment Q of −543 mb (Stone, IAEA, INDC(NDS)-0833, 2021). A site's number counts its element's sites in the structure's order.", "The isomer shift is against InSb, from the density at the nucleus by a straight line that is fitted to the measured shifts of 16 sites. In our tests that line put InSb itself at +0.47 mm/s, and not at zero. How well it ranks similar crystals hasn't been tested.", "Spin–orbit coupling is left out, which can move the gradients at and beside Sb. In our tests it moved some heavy elements' by next to nothing, and Bi's in Bi₂Se₃ by over half.", "The remaining notes are on the crystal's structure and ground state.", "The gap in r²SCAN is typically 20 to 30% too narrow, by our tests."], "caution": "The crystal's structure or ground state is in some doubt; see the notes after the results.", "structure": {"cell": {"a": 4.893, "b": 5.511, "c": 12.837, "beta": 112.31}, "sites": [["Nb", "2a", 0, 0.1232, 0], ["Sb", "2a", 0.2885, 0.2167, 0.7496], ["Sb", "2a", 0.5149, 0.3792, 0.5067], ["Sb", "2a", 0.7061, 0.2745, 0.2558], ["O", "2a", 0.1741, 0.3951, 0.9601], ["O", "2a", 0.2442, 0.1072, 0.4571], ["O", "2a", 0.3276, 0.0998, 0.1641], ["O", "2a", 0.4995, 0.3991, 0.6649], ["O", "2a", 0.5128, 0.4291, 0.3523], ["O", "2a", 0.6865, 0.0697, 0.8525], ["O", "2a", 0.7651, 0.3306, 0.0603], ["O", "2a", 0.8597, 0.1683, 0.5649]], "relaxed_in": "r²SCAN", "starting_structure": "a calculated one from the Materials Project"}, "values": {"sites": {"Sb1": {"isomer_shift_mm_per_s": -5.78, "quadrupole_coupling_mm_per_s": 14.19, "Vzz_1e21_V_per_m2": -32.4, "asymmetry": 0.15, "Vzz_axis": "at 43° to its shortest bond (to O)"}, "Sb2": {"isomer_shift_mm_per_s": 8.43, "quadrupole_coupling_mm_per_s": -4.99, "Vzz_1e21_V_per_m2": 11.4, "asymmetry": 0.28, "Vzz_axis": "along c (towards a neighbouring O)"}, "Sb3": {"isomer_shift_mm_per_s": -5.46, "quadrupole_coupling_mm_per_s": 15.11, "Vzz_1e21_V_per_m2": -34.5, "asymmetry": 0.35, "Vzz_axis": "at 46° to its shortest bond (to O)"}}, "mean_isomer_shift_mm_per_s": -0.93}, "ground_state": {"method": "r²SCAN", "program": "dft", "energy_above_hull_meV_per_atom": 3, "magnetic_order": "none"}, "notes_on_the_results": {"notes": ["By Löwdin's projections, Sb1's valence shell holds 1.74 s and 1.77 p electrons, of which the p orbital along the axis of Vzz holds 0.77 electrons, and the two across it 0.50 each on average; Sb2's valence shell holds 0.97 s and 1.74 p electrons, of which the p orbital along the axis of Vzz holds 0.58 electrons, and the two across it 0.58 each on average; Sb3's valence shell holds 1.74 s and 1.78 p electrons, of which the p orbital along the axis of Vzz holds 0.78 electrons, and the two across it 0.50 each on average. These counts move charge from anions to cations, so they compare only between sites with like neighbours, and to about 0.03 electron. In our tests such counts followed large changes of a gradient, but not always those of about 10%. In a few test crystals an s electron was worth about −19 mm/s of shift, and a p electron +1.", "The remaining notes are on the crystal's structure and ground state.", "Learned potentials relaxed some other structures of this formula and put them higher, and DFT didn't calculate them, so one may still be lower."]}, "run_times": {"this_property": ["r²SCAN single point with electric field gradients (24 atoms, 120 k-points): 16 s on 16 vCPUs (AMD EPYC).", "r²SCAN single point (24 atoms, 120 k-points): 21 s on 16 vCPUs (AMD EPYC).", "Together these used 9.9 vCPU-minutes."]}}